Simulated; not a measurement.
{"formula": "Rb2Cu3NiF12", "space_group": "C2", "property": "electric field gradients and quadrupole couplings", "method": {"name": "r²SCAN+U (U = 3 eV on Cu and 2.4 eV on Ni)", "program": "our DFT code", "known_error": "In our tests on 74 crystals, none a known magnet or with a U, 83 quadrupole couplings lay typically 10% from the measured ones, but small ones can be far off, and in four salts with nearly degenerate d orbitals Fe's Mössbauer splittings were mostly 1.6 to 3 times too large."}, "notes": ["The gradients are for atoms at rest. Vzz is the tensor's principal value of largest size. A coupling is the size of eQVzz/h, for the isotope's tabulated quadrupole moment Q (Stone, IAEA, INDC(NDS)-0833, 2021). A site's number counts its element's sites in the structure's order.", "The gradient at Ni is less sure than the known error says. In our repeats of gradients over 0.3 × 10²¹ V/m² that passed our other checks, our DFT code's and VASP's sizes differed by over a quarter at 17 of 48 sites of Ni and 12 of 44 of Ir, against 4% of all others.", "The gradients are those of the magnetic state, whose order, uneven filling of the orbitals or slight distortion can give a site a gradient or an asymmetry that the structure's symmetry forbids. Where it makes a site's atoms differ, the largest is given. An NQR line leaves out the hyperfine field of that order, which would split it.", "The remaining notes are on the crystal's structure and ground state.", "The crystal's structure is within 0.1 Å of space group C2/m.", "In our tests on five chlorides and bromides, the gap in r²SCAN with a U was up to 1.5 eV too narrow. We have tested no fluoride, whose gap may be several eV too narrow.", "r²SCAN+U can choose the wrong magnetic order, or give one to a crystal that really has none.", "Where Cu is beyond divalent, the gap and the moments can be false: r²SCAN with a U gave both to LaCuO₃, whose films are paramagnetic metals (Wang et al., arXiv:2504.07369, 2025).", "With a U, an order of the d orbitals can distort a crystal far more than it really does."], "caution": "The crystal's structure or ground state is in some doubt; see the notes after the results.", "structure": {"cell": {"a": 12.295, "b": 7.203, "c": 7.051, "beta": 123.99}, "sites": [["Rb", "4c", 0.1286, 0, 0.88], ["Cu", "2a", 0, 0.501, 0], ["Cu", "4c", 0.2495, 0.25, 0.5008], ["Ni", "2b", 0, 0.4987, 0.5], ["F", "4c", 0.0759, 0.5003, 0.8325], ["F", "4c", 0.1241, 0.2847, 0.1875], ["F", "4c", 0.1242, 0.7164, 0.1854], ["F", "4c", 0.1268, 0.2948, 0.5759], ["F", "4c", 0.1271, 0.6979, 0.5698], ["F", "4c", 0.1935, 0.9993, 0.4602]], "relaxed_in": "r²SCAN+U (U = 3 eV on Cu and 2.4 eV on Ni)", "starting_structure": "a calculated one from the Alexandria database"}, "values": {"sites": {"Rb": {"Vzz_1e21_V_per_m2": 1.02, "asymmetry": 0.7, "isotope": "87Rb", "quadrupole_coupling_size_MHz": 3.3, "highest_NQR_line_MHz": 1.78}, "Cu1": {"Vzz_1e21_V_per_m2": 24.8, "asymmetry": 0.07, "Vzz_axis": "towards a neighbouring F", "isotope": "63Cu", "quadrupole_coupling_size_MHz": 132, "highest_NQR_line_MHz": 66.1}, "Cu2": {"Vzz_1e21_V_per_m2": 5.41, "asymmetry": 0.56, "Vzz_axis": "towards a neighbouring F", "isotope": "63Cu", "quadrupole_coupling_size_MHz": 28.8, "highest_NQR_line_MHz": 15.1}, "Ni": {"Vzz_1e21_V_per_m2": -1.45, "asymmetry": 0.45, "isotope": "61Ni", "quadrupole_coupling_size_MHz": 5.69, "highest_NQR_line_MHz": 2.94}, "F1": {"Vzz_1e21_V_per_m2": 10.6, "asymmetry": 0.5}, "F2": {"Vzz_1e21_V_per_m2": 13.7, "asymmetry": 0.32}, "F3": {"Vzz_1e21_V_per_m2": 13.6, "asymmetry": 0.35}, "F4": {"Vzz_1e21_V_per_m2": 12.3, "asymmetry": 0.51}, "F5": {"Vzz_1e21_V_per_m2": 14.4, "asymmetry": 0.33}, "F6": {"Vzz_1e21_V_per_m2": 17.1, "asymmetry": 0.29}}}, "ground_state": {"method": "r²SCAN+U", "program": "our DFT code", "energy_above_hull_meV_per_atom": 0, "magnetic_order": "antiferromagnetic", "kind_of_order_is_decided_in_this_method": false}, "notes_on_the_results": {"notes": ["By Löwdin's projections, Cu1's d orbitals hold 9.11 electrons, and dxy + dx²−y² − (dxz + dyz)/2 − dz² is +0.75, with z along the axis of Vzz; Cu2's d orbitals hold 8.79 electrons, and dxy + dx²−y² − (dxz + dyz)/2 − dz² is +0.07, with z along the axis of Vzz. These counts move charge from anions to cations, so they compare only between sites with like neighbours, and to about 0.03 electron. A positive imbalance makes Vzz more positive, but uneven p orbitals, which aren't counted, often outweigh it.", "The remaining notes are on the crystal's structure and ground state.", "The crystal's relaxation began in space group R-3m with 18 atoms in the primitive cell, and didn't keep that symmetry.", "The magnetic order is undecided, since the runs disagree on how the lowest states rank.", "Against the structure on which the magnetic orders were first compared, the lowest one's relaxation shifts atoms by up to 0.20 Å.", "The electrons with a U may settle in several states, and this is the lowest that a search found in this cell."]}, "run_times": {"this_property": ["Our DFT code, r²SCAN+U single point with electric field gradients (36 atoms, 108 k-points, spin-polarised): 2.8 min on 16 vCPUs (Intel Xeon).", "Our DFT code, r²SCAN+U single point (36 atoms, 108 k-points, spin-polarised): 3.1 min on 16 vCPUs (Intel Xeon).", "Together these used 95 vCPU-minutes."]}}